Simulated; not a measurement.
{"formula": "GaTi4S8", "space_group": "F-43m", "property": "orbital make-up of the electronic states", "method": {"name": "r²SCAN, with Löwdin's projections of the states", "program": "our DFT code", "known_error": "In our tests on 61 crystals, our DFT code and VASP agreed within 0.05 eV on a centre and 1 point on a share nine times in ten, but another choice of orbitals often changes a share by 10 to 60% of itself, and typically moves a centre by 0.1 eV, or by 0.3 for an early metal's d and 0.7 for a metal's p."}, "notes": ["Our DFT code projects the states on free atoms' orbitals, made orthogonal by Löwdin's method, and our own script averages over energy, so counts and shares are approximate.", "A shell's centre is the mean energy of the middle 80% of its filled states, over all its element's atoms, and its marks are the means around their 10% and 90% points. Its count includes its share of the bonds, so a formally empty shell has one too.", "Energies are from the Fermi level, and states are counted down to −17 eV. A shell may have gaps between its marks, so its centre is a mean and needn't be a level. Weight in a distant band can pull a mark far out, and the centre too.", "Densities of states are of both spins, and are converged to about 5%, except beside narrow peaks and in dips. Those at the Fermi level are averaged over about 0.1 eV, so beside a steep edge they take in its tail.", "The rest of the states lies in shells that aren't named, such as most elements' outer s, or in no orbital, as between the atoms. Most metals' empty p shells aren't projected on, so their neighbours' counts and shares take in part of that weight.", "The remaining notes are on the crystal's structure and ground state.", "Without a U, r²SCAN can turn an insulating sulfide or selenide with moments into a metal, as r²SCAN did GaV₄S₈ in our tests, though most such metals had no gap in HSE06 either.", "r²SCAN can give a metal moments that are too large, or that the real one lacks, and can choose the wrong order."], "values": {"filled_shells": {"Ga 4s": {"electrons_per_atom": 1.0, "centre_eV": -9.02, "lower_mark_eV": -14.6, "upper_mark_eV": -4.5}, "Ga 4p": {"electrons_per_atom": 1.6, "centre_eV": null, "lower_mark_eV": null, "upper_mark_eV": -3.3}, "Ti 3d": {"electrons_per_atom": 2.7, "centre_eV": -3.15, "lower_mark_eV": null, "upper_mark_eV": -0.3}, "S 3p": {"electrons_per_atom": 4.6, "centre_eV": -3.8, "lower_mark_eV": -5.7, "upper_mark_eV": -2.2}}, "states_at_the_fermi_level_per_eV_per_atom": 0.2, "mean_states_per_eV_per_atom_in_ranges_from_the_fermi_level": {"−1.5 to 0 eV": 0.16, "−0.3 to 0 eV": 0.47, "0 to 0.3 eV": 0.56, "0 to 1.5 eV": 0.7}, "shares_at_the_fermi_level_percent": {"Ti 3d": 82, "S 3p": 12, "Ga 4p": 1, "Ga 4s": 1, "the rest": 4}, "states_at_the_fermi_level_per_eV_per_atom_of_its_element": {"Ga 4s": 0.024, "Ga 4p": 0.031, "Ti 3d": 0.54, "S 3p": 0.04}}, "structure": {"cell": {"a": 9.998}, "sites": [["Ga", "4a", 0, 0, 0], ["Ti", "16e", 0.3873, 0.3873, 0.3873], ["S", "16e", 0.1324, 0.1324, 0.1324], ["S", "16e", 0.6241, 0.6241, 0.6241]], "relaxed_in": "r²SCAN", "starting_structure": "a calculated one from the Materials Project"}, "ground_state": {"method": "r²SCAN", "program": "our DFT code", "energy_above_hull_meV_per_atom": 0, "magnetic_order": "antiferromagnetic"}, "notes_on_the_results": {"notes": ["Part of Ga 4p lies far down, among the s bands, which pull its lower mark down to −13.9 eV, and can pull its centre too, which comes out at −7.90 eV, so neither is given as a value.", "Part of Ti 3d lies far down, among the s bands, which pull its lower mark down to −7.9 eV, so that isn't given as a value.", "Within 1.5 eV of the Fermi level the density of states, per eV and atom and averaged over about 0.1 eV, is highest (1.47) at +1.20 eV. It stays above half of that from +0.93 to +1.33 eV. Unaveraged, it is under 0.002, as in a gap or a very light band, from about −1.33 to −0.98 eV."]}, "run_times": {"this_property": ["Our DFT code, r²SCAN single point with density of states (26 atoms, 100 k-points, 700-point k-mesh for the density of states, spin-polarised): 4.9 min on 16 vCPUs (Intel Xeon)."]}}